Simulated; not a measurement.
{"formula": "NaTiI4", "space_group": "P2/m", "property": "one free layer's structure and bands, and the energy to peel it off the crystal", "method": {"name": "r²SCAN+U+rVV10 (U = 1.4 eV on Ti), with HSE06 for the gap that is marked so", "program": "dft", "known_error": "Layers with moments or a Hubbard U are all but untested against measurement, and in our tests of r²SCAN+rVV10 on others its exfoliation energies lay within the wide scatter of measurements for three crystals and 35% under the one measurement for a fourth, the gaps of 11 monolayers were on average a fifth narrower than tunnelling spectra give on a substrate (which itself narrows them), and the ionisation energies of three dichalcogenides were within 0.15 eV of the usual values on a substrate, so that with the narrow gaps their affinities came out 0.4 to 0.6 eV too large, while wide-gap BN's ionisation energy was 1.5 eV too small. Those tests were all without HSE06."}, "notes": ["Here k is in the reciprocal vectors of the layer's cell.", "The layer's gap and levels depend on the Hubbard U, and on the program: in our tests on three such layers, two programs' gaps differed by 0.03 to 0.5 eV.", "The layer's other figures leave out spin–orbit coupling.", "The free layer keeps the order of spins that it has within the crystal, and no other was tried.", "The shortest contact between the crystal's layers is I–I.", "The layer was relaxed with about 14 Å of vacuum between its images, keeping its symmetry, and wasn't tested for distortions or unstable vibrations. Its cell is converged to about 0.3% by its stress, with any steps made between relaxations in fixed cells.", "The space group and the ground state are the bulk crystal's, as are the sizes of the errors in the later notes, though their warnings about the method hold for the layer too.", "The remaining notes are on the crystal's structure and ground state.", "In our tests on five chlorides and bromides, the gap in r²SCAN with a U was up to 1.5 eV too narrow.", "With spin–orbit coupling a gap in r²SCAN+U+rVV10 is usually too narrow, so it needn't be nearer the real one than the gap without.", "r²SCAN+U+rVV10 can choose the wrong magnetic order, or give one to a crystal that really has none.", "A U can give moments to a compound with one d electron that really has none, as it does the metal SrVO₃, and VO₂, whose ions really pair."], "caution": "Some of these results are doubtful; see the notes after them.", "values": {"exfoliation_energy_meV_per_Å2": 11.7, "exfoliation_energy_meV_per_atom": 62, "layer_band_gap_eV": 1.8, "layer_gap_is_direct": false, "layer_least_direct_gap_within_one_spin_eV": 1.94, "layer_valence_top_at": "Γ", "layer_conduction_bottom_at": "a point near k = (0.35, 0.5)", "layer_band_gap_hse06_eV": 2.48, "layer_band_gap_with_spin_orbit_eV": 1.61, "layer_ionisation_energy_eV": 6.42, "layer_electron_affinity_eV": 4.62, "layer_magnetic_order": "ferromagnetic", "layer_net_moment_μB_per_formula_unit": 1.0, "layer_thickness_between_outermost_nuclei_Å": 3.35, "layer_strain_when_freed_percent": {"least": 0.1, "greatest": 0.5}, "layer_spacing_in_the_crystal_Å": 6.74, "shortest_contact_between_layers_Å": 4.07}, "structure": {"free_layer": {"layer_group_in_its_standard_setting": "p2/m11", "cell": {"a": 4.212, "b": 7.599, "gamma": 90.0}, "columns": ["element", "x", "y", "height_Å", "moment_within_its_sphere_μB"], "atoms": [["Na", 0.0, 0.0, 0.0, 0.0], ["Ti", 0.5, 0.5, 0.0, 0.98], ["I", 0.5, 0.2083, -1.675, -0.03], ["I", 0.0, 0.6478, -1.631, -0.02], ["I", 0.0, 0.3522, 1.631, -0.02], ["I", 0.5, 0.7917, 1.675, -0.03]], "relaxed_in": "r²SCAN+U+rVV10 (U = 1.4 eV on Ti)"}, "bulk_crystal": {"cell": {"a": 7.56, "b": 4.207, "c": 6.747, "beta": 91.91}, "sites": [["Na", "1a", 0, 0, 0], ["Ti", "1e", 0.5, 0.5, 0], ["I", "2m", 0.3568, 0, 0.2391], ["I", "2n", 0.1999, 0.5, 0.7478]], "relaxed_in": "r²SCAN+U+rVV10 (U = 1.4 eV on Ti)", "starting_structure": "a calculated one from the Alexandria database"}}, "ground_state": {"method": "r²SCAN+U+rVV10", "program": "dft", "energy_above_hull_meV_per_atom": 20, "magnetic_order": "ferromagnetic", "kind_of_order_is_decided_in_this_method": false}, "notes_on_the_results": {"notes": ["Where the edges lie is less sure than the gap, since other valleys may come close.", "In HSE06, by the DFT code, at the same positions and without spin–orbit coupling, the layer's gap is 2.48 eV. The crystal's gap in HSE06 is 2.41 eV.", "In the DFT code's r²SCAN+U+rVV10, the layer's gap is 1.61 eV with spin–orbit coupling and 1.80 eV without. The run with the coupling was started with the spins along the layer's normal.", "Its electrons with a Hubbard U keep the orbitals that they fill in the crystal.", "The remaining notes are on the crystal's structure and ground state.", "The crystal's relaxation moved far from the starting structure.", "The magnetic order is undecided, since the lowest states are too close to rank with confidence."]}, "run_times": {"this_property": ["r²SCAN+U+rVV10 single point, 10 runs (6 atoms, spin-polarised): from 17 s (72 k-points) to 48 s (18 k-points, cell with vacuum) on 4 vCPUs (Intel Xeon), summing to 4.7 min.", "r²SCAN+U+rVV10 relaxation in a fixed cell, 4 runs (6 atoms, 18 k-points, spin-polarised, cell with vacuum, 4 steps): 18 to 73 s each on 16 vCPUs (Intel Xeon), summing to 2.4 min.", "r²SCAN+U+rVV10 single point with band energies, 4 runs (6 atoms, 18 k-points, spin-polarised, cell with vacuum): from 17 s to 39 s (both of those: bands at 46 k-points) on 16 vCPUs (Intel Xeon), summing to 1.8 min.", "r²SCAN+U+rVV10 single point with band energies (6 atoms, 12 k-points, bands at 18 k-points, spin-polarised, cell with vacuum): 38 s on 4 vCPUs (Intel Xeon).", "HSE06 single point with band energies, 2 runs (6 atoms, spin-polarised): 58 s (45 k-points, bands at 9 k-points) and 70 s (18 k-points, bands at 6 k-points) on 16 vCPUs (Intel Xeon).", "r²SCAN+U+rVV10+SOC single point with band energies, 2 runs (6 atoms, 12 k-points, cell with vacuum): 15 s (with a search for the band edges over many further k-points) and 32 s (bands at 18 k-points) on 16 vCPUs (Intel Xeon).", "Together these used 2.2 vCPU-hours."]}}